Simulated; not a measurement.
{"formula": "Cs2CrO4", "space_group": "Pnma", "property": "relaxed structure and ground state", "method": {"name": "r²SCAN0", "program": "dft", "in_general": "The crystal is relaxed with density functional theory in a plane-wave PAW code, using r²SCAN0, a hybrid of r²SCAN with a quarter of exact exchange, with spin. DFT starts from a learned potential's guess (PET-MAD or PET-OMat) where that lies near the starting structure, and from the starting structure too where the guess goes far. A few collinear magnetic orders are tried wherever a moment survives, and the relaxation keeps the starting symmetry unless such an order lowers it. All this is at 0 K, for perfectly ordered crystals, without zero-point energy, spin–orbit coupling, a Hubbard U or long-range dispersion forces. Here r²SCAN relaxes each crystal first and searches its magnetic orders. r²SCAN0 then relaxes it again on a coarser k-mesh, and its energy is corrected to the usual mesh by the change that r²SCAN shows between the two. In HSE06, where we tested it, that leaves an error of about 2 meV per atom in an insulator, and up to 20 in a metal. Where both functionals give a crystal no moments and a gap of over 0.15 eV, and r²SCAN shows that the coarser mesh displaces its structure, that is corrected in the same way."}, "values": {"volume_Å3_per_atom": 21.11, "density_g_per_cm3": 4.29, "formation_energy_eV_per_atom": -1.905, "band_gap_eV": 5.87, "least_direct_gap_eV": 5.89, "magnetic_order": "none"}, "structure": {"cell": {"a": 8.42, "b": 6.277, "c": 11.182}, "sites": [["Cs", "4c", 0.0155, 0.25, 0.1957], ["Cs", "4c", 0.3304, 0.25, 0.9099], ["Cr", "4c", 0.2646, 0.25, 0.5796], ["O", "4c", 0.2092, 0.25, 0.4404], ["O", "4c", 0.4562, 0.25, 0.5879], ["O", "8d", 0.1951, 0.0385, 0.6444]], "relaxed_in": "r²SCAN0", "starting_structure": "a measured one from the Crystallography Open Database", "before_relaxation": {"space_group": "Pnma", "cell": {"a": 8.363, "b": 6.226, "c": 11.135}, "sites": [["Cs", "4c", 0.019, 0.25, 0.2], ["Cs", "4c", 0.322, 0.25, 0.917], ["Cr", "4c", 0.242, 0.25, 0.583], ["O", "4c", 0.178, 0.25, 0.447], ["O", "4c", 0.433, 0.25, 0.583], ["O", "8d", 0.178, 0.039, 0.65]]}}, "measured": ["Measured at an unlisted temperature: a = 8.363 Å, b = 6.226 Å and c = 11.135 Å (Miller, Zeitschrift für Kristallographie, 1938; COD 1010443). Cells that old were often given in kX units, and so may be 0.2% too short. The relaxed volume is 1.9% larger. In the measured cell, the relaxed fractional coordinates put every atom within 0.28 Å of its measured place."], "notes_on_the_results": {"notes": ["Relaxed Cs₂CrO₄: space group Pnma, 28 atoms in the primitive cell, 21.11 Å³ per atom, 4.29 g/cm³", "Neighbours: Cs1 has 9 O at 2.99 to 3.37 Å. Cs2 has 11 O at 3.15 to 3.75 Å and 4 Cr (1 at 3.66, 1 at 3.73 and 2 at 3.75 Å) [2 more O at 4.43 Å]. Cr has 4 O (3 at 1.62 and 1 at 1.63 Å) [CrO₄ tetrahedron]. O1 has 1 Cr at 1.63 Å and 5 Cs (4 at 2.99 to 3.19 and 1 at 3.60 Å). O2 has 1 Cr at 1.62 Å and 5 Cs at 3.15 to 3.75 Å. O3 has 1 Cr at 1.62 Å and 5 Cs at 3.09 to 3.45 Å.", "DFT ends in this structure both from the starting structure and from a learned potential's guess. Those two relaxations were in r²SCAN, from whose result r²SCAN0 went on.", "Formation energy: −1.905 eV per atom, from bcc Cs (space group Im-3m), antiferromagnetic bcc Cr (space group Im-3m) and O₂ molecules.", "Magnetism: no moments. No lower state with moments came from a search in r²SCAN, or from a start with high spins in r²SCAN0.", "r²SCAN had relaxed the crystal to 21.31 Å³ per atom.", "Band gap (r²SCAN0): 5.87 eV, indirect, from a point near k = (0, 0.3, 0) to Γ. The least direct gap is 5.89 eV, at Γ. On this structure r²SCAN's gap is 3.67 eV, and its least direct gap is 3.69 eV. Here k is in the reciprocal axes of the conventional cell."]}, "run_times": {"this_calculation": ["The learned potential PET-OMat, first guess at the structure, which DFT may not use (28 atoms): 9 s on 4 vCPUs (AMD EPYC).", "r²SCAN single point, 3 runs (28 atoms): from 8 s (8 k-points) to 80 s (16 k-points, spin-polarised) on 4 vCPUs (AMD EPYC), summing to 2.8 min.", "r²SCAN single point, 2 runs (28 atoms, 72 k-points): 6 s each on 16 vCPUs (AMD EPYC).", "r²SCAN relaxation, 2 runs (28 atoms, 5 steps): 7 s (12 k-points) and 8 s (18 k-points) on 16 vCPUs (AMD EPYC).", "r²SCAN0 single point, 2 runs (28 atoms, 8 k-points): 42 s and 43 s (spin-polarised) on 16 vCPUs.", "PBEsol+U single point (28 atoms, 4 k-points, spin-polarised): 32 s on 4 vCPUs (AMD EPYC).", "r²SCAN0 single point (28 atoms, 8 k-points, spin-polarised): 37 min on 16 vCPUs (Intel Xeon).", "r²SCAN0 relaxation (28 atoms, 8 k-points, 5 steps): 46 s on 16 vCPUs (AMD EPYC).", "r²SCAN single point with band energies, 2 runs (28 atoms, 16 k-points): 7 s (bands at 26 k-points) and 9 s (bands at 55 k-points) on 16 vCPUs (AMD EPYC).", "r²SCAN0 single point with band energies (28 atoms, 12 k-points, bands at 4 k-points): 27 s on 16 vCPUs (AMD EPYC).", "Together these used 11 vCPU-hours."]}}